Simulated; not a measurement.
{"formula": "VCrCoSi", "space_group": "F-43m", "property": "optical response and colour of a metal", "method": {"name": "r²SCAN", "program": "dft", "known_error": "In our tests on 21 metals, its reflectance near 633 nm missed the measured one by 4 percentage points in the median, but by 19 to 28 in copper, TiN and AuAl₂, and in an earlier test by 38 in VN."}, "notes": ["The spectrum is that of independent particles, without local fields or spin–orbit coupling. The free electrons' damping isn't calculated, but taken as 0.1 eV. The transitions between bands are smeared by 0.1 eV, and their lifetimes, which would smooth peaks and dips, are left out.", "A reflectance is a flat surface's at normal incidence, and the colour is that of its mirror reflection in daylight. They and ε are means over polarisations. The film is free-standing and has that mean ε, and the sunlight is AM1.5G. The sphere is far smaller than the wavelength, and a value for a range is a mean over photon energy. The dip is the lowest clear local minimum from 390 to 750 nm, and its place is only rough.", "The remaining notes are on the crystal's structure and ground state.", "r²SCAN puts the magnetic metals Cr, Fe and Co too low in energy beside many of their compounds, so one that has been made can seem unstable, most of all where that element is among its competing phases."], "caution": "Some of these results are doubtful; see the notes after them.", "values": {"unscreened_plasma_energy_of_free_electrons_eV": null, "lowest_plasmon_eV": null, "interband_onset_eV": 0.45, "reflectance_percent": {"450 nm": 68, "550 nm": 52, "633 nm": 51, "650 nm": 52}, "permittivity_at_633_nm": {"ε1": 12, "ε2": 23}, "dip_in_reflectance": {"wavelength_nm": 600, "reflectance_percent": 49}, "interband_ε2": {"0.5 eV": 1.7, "0.75 eV": 12, "1 eV": 39, "1.25 eV": 41, "1.5 eV": 48, "2 eV": 22, "3 eV": 29, "5 eV": 10}, "colour_CIELAB": {"L*": 78, "a*": 1, "b*": -13, "C*": 13}, "sunlight_absorbed_by_an_opaque_piece_percent": 40, "daylight_through_a_10_nm_film_percent": 16, "absorption_of_a_small_sphere_in_water_um2_per_um3": {"400 to 700 nm": 6.1, "700 to 1350 nm": 2.3}, "mean_interband_ε2_from_800_to_2500_nm": 31}, "structure": {"cell": {"a": 5.644}, "sites": [["V", "4a", 0, 0, 0], ["Cr", "4c", 0.25, 0.25, 0.25], ["Co", "4d", 0.75, 0.75, 0.75], ["Si", "4b", 0.5, 0.5, 0.5]], "relaxed_in": "r²SCAN", "starting_structure": "a calculated one from the Open Quantum Materials Database"}, "ground_state": {"method": "r²SCAN", "program": "dft", "energy_above_hull_meV_per_atom": 88, "magnetic_order": "none"}, "notes_on_the_results": {"notes": ["In this method it is a semimetal, whose few free carriers depend on how the Fermi level is smeared. Their plasma energy comes out about 0.4 eV, which is too rough to count as a value, and the plasmon gets none either.", "Up to 8 eV, the mean ε₂ of the transitions between bands has local peaks of 55 at 1.4 eV and 57 at 2.6 eV. It first reaches 1 at 0.45 eV.", "Between 0.5 and 5 eV, a small sphere of it in water absorbs with its most prominent peak at 1.88 eV, where its cross-section for each volume is 6.4 μm² per μm³ and ε is 9.7 + 24i. By 5 eV that cross-section has risen further, to 51. The sphere's plasmon needs ε₁ near −3.5 and a small ε₂.", "The remaining notes are on the crystal's structure and ground state.", "The ground state's bands, in r²SCAN, touch or overlap only slightly, and that functional can close a real gap."]}, "run_times": {"this_property": ["r²SCAN single point with independent-particle optics (4 atoms, 11×11×11 k-mesh, 55 bands, k·p interpolation between the k-points): 24 s on 4 vCPUs (Intel Xeon)."]}}